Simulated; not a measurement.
{"formula": "RbNaTcBr6", "space_group": "P-31c", "property": "refractive index and optical absorption", "method": {"name": "r²SCAN+rVV10 by independent particles, moved to HSE06's gap, without excitons, local fields, phonons or spin–orbit coupling", "program": "dft", "known_error": "We have no test on magnets, and in our tests on 54 other crystals with direct gaps over 1.2 eV, it missed the refractive index measured below the gap by 3% on average."}, "notes": ["In a magnet one shift for all transitions is crude, and those within an ion's own shell, which colour many such crystals, are missing.", "The onsets share the error of HSE06's gap. In our one test on a magnet of a 4d or 5d metal HSE06's gap was about 2 eV wider than the measured one, and in 44 magnetic insulators of 3d metals it missed by 0.7 eV on average.", "The remaining notes are on the crystal's structure and ground state.", "Without a U, the gap in r²SCAN+rVV10 of a compound with moments on an open d shell can be several times too narrow.", "r²SCAN+rVV10 can choose the wrong magnetic order, or give one to a crystal that really has none."], "caution": "Some of these results are doubtful; see the notes after them.", "values": {"refractive_index_at_long_wavelengths": 1.9, "electronic_permittivity": 3.61, "refractive_index_at_589_nm": 2.01, "refractive_index_at_589_nm_by_polarisation": {"across c": 2.01, "along c": 2.0}, "birefringence_at_long_wavelengths": 0.005, "birefringence_at_589_nm": 0.01, "abbe_number": 9.3, "onset_of_direct_absorption_at_1_per_μm_eV": 3.04, "onset_above_band_gap_eV": 0.07, "onset_of_direct_absorption_at_10_per_μm_eV": 3.15, "direct_absorption_at_589_nm_per_μm": 0, "efficiency_of_an_ideal_solar_cell_0.5_μm_thick_by_direct_absorption_percent": 4.2}, "structure": {"cell": {"a": 7.196, "c": 13.913}, "sites": [["Rb", "2b", 0, 0, 0], ["Na", "2c", "1/3", "2/3", 0.25], ["Tc", "2d", "2/3", "1/3", 0.25], ["Br", "12i", 0.0409, 0.3913, 0.6439]], "relaxed_in": "r²SCAN+rVV10", "starting_structure": "a calculated one from the Alexandria database"}, "ground_state": {"method": "r²SCAN+rVV10", "program": "dft", "energy_above_hull_meV_per_atom": 64, "magnetic_order": "antiferromagnetic"}, "notes_on_the_results": {"notes": ["Every transition is moved up by 0.95 eV, which makes the least direct gap 2.97 eV, as in HSE06. That is also its band gap.", "The transition across r²SCAN+rVV10's least direct gap is weak: its Kane energy 2|p|²/m is 0.01 eV, as a mean over polarisations (0.01 across c and 0.02 along c). The first transition at that point whose mean Kane energy is 1 eV or more lies 1.00 eV higher.", "The polarisations' onsets lie close together: their spread, from where one reaches 1 per μm to where all do, is 0.02 eV.", "Up to 10 eV, the mean ε₂, smoothed by 0.1 eV, has 6 peaks, of which the lowest in energy and the most prominent are 4.7 at 3.8 eV, 3.0 at 4.5 eV, 4.9 at 6.0 eV and 3.9 at 6.6 eV.", "Sunlight (AM1.5G) offers 2.0 mA/cm² above the band gap of 2.97 eV, of which a film 500 nm thick on a mirror, with no reflection at its front, absorbs 1.7. With only the radiative loss of a perfect absorber with that gap, a film's efficiency would be 4.2%.", "The order of its spins splits polarisations that the given structure makes alike, so the spread of the onsets is unsure, and the birefringence may owe something to that order."]}, "run_times": {"this_property": ["HSE06 single point with band energies (36 atoms, 4 k-points, bands at 7 k-points, spin-polarised): 4.7 min on 32 vCPUs (Intel Xeon).", "r²SCAN+rVV10 single point with independent-particle optics (36 atoms, 54 k-points, 382 bands, k·p interpolation between the k-points, spin-polarised): 5.2 min on 16 vCPUs (Intel Xeon).", "r²SCAN+rVV10 single point with independent-particle optics (36 atoms, 54 k-points, 1 k-point for the optics, 92 empty bands, spin-polarised): 2.2 min on 16 vCPUs (Intel Xeon).", "Together these used 4.5 vCPU-hours."]}}